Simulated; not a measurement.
{"formula": "NiTa2O6", "space_group": "P4_2/mnm", "property": "sound speeds, the Debye temperature, and rough estimates of the thermal conductivity", "method": {"name": "Christoffel's equation for sound, starting from the crystal as relaxed in rVV10", "program": "VASP 6.6.1", "run_in": "rVV10", "by_quantity": ["Debye temperature, longitudinal speed of sound, transverse speed of sound: rVV10, from the elastic constants"], "in_general": "The elastic constants, from strained cells in the ground state's own method, give the speeds and the Debye temperature. Cahill's model gives the conductivity of a glass, and Slack's formula a rough one for the crystal, with no scattering calculated and the anharmonicity guessed from Poisson's ratio. In our test on 51 measured crystals, with r²SCAN's elastic constants, Slack's was typically off by a factor of 2.6, either way. The ground state's own program gives the stresses. Our own scripts fit the elastic constants to them, and apply the published formulas."}, "structure": {"cell": {"a": 4.786, "c": 9.199}, "sites": [["Ni", "2a", 0, 0, 0], ["Ta", "4e", 0, 0, 0.3311], ["O", "4f", 0.3087, 0.3087, 0], ["O", "8j", 0.2973, 0.2973, 0.3263]], "relaxed_in": "rVV10", "starting_structure": "a measured one from the Crystallography Open Database"}, "values": {"longitudinal_sound_speed_of_a_polycrystal_in_km/s": 6.08, "shear_sound_speed_of_a_polycrystal_in_km/s": 3.21, "Debye_mean_of_the_sound_speeds_in_km/s": 3.51, "highest_sound_speed_in_any_direction_in_km/s": 6.79, "lowest_sound_speed_in_any_direction_in_km/s": 2.16, "acoustic_impedance_of_a_polycrystal_in_MRayl": 49.5, "Debye_temperature_from_the_elastic_constants_in_K": 460, "least_lattice_thermal_conductivity_at_300_K_by_Cahill's_model_in_W/(m_K)": 1.14, "lattice_thermal_conductivity_at_300_K_by_Slack's_formula_in_W/(m_K)": 5.7}, "notes_on_the_results": {"notes": ["Sound, from the elastic constants by VASP's rVV10: in a polycrystal 6.08 km/s lengthwise and 3.21 in shear, from a bulk modulus of 190 GPa, a shear modulus of 83.8 GPa and a density of 8.14 g/cm³. Its acoustic impedance is 49.5 MRayl.", "The three waves' speeds in km/s are 5.41, 4.64 and 3.17 along a; 6.63, 3.17 and 3.17 along c. Over all directions they range from 2.16 to 6.79.", "Debye temperature: 460 K, from a mean speed of 3.51 km/s, which is over the single crystal's directions and weights the slowest waves most.", "Cahill's model gives 1.14 W/(m K) at 300 K for the conductivity that its lattice would have as a glass, which is roughly the least that it could have.", "Slack's formula gives 5.7 W/(m K) at 300 K, for 18 atoms in the primitive cell and a Grüneisen parameter of 1.82, which is only guessed from Poisson's ratio, 0.31. No scattering of phonons was calculated."]}, "run_times": {"this_calculation": ["The learned potential PET-OMat, finite-difference Hessian to precondition DFT's relaxation, 7 runs (36 atoms): 12 to 14 s each on 4 vCPUs (Intel Xeon), summing to 95 s.", "VASP, rVV10 relaxation in a fixed cell for the elastic constants, 7 runs (36 atoms, 54 k-points, spin-polarised): from 15 min (2 steps) to 56 min (6 steps) on 32 vCPUs, summing to 4.3 h.", "Together these used 138 vCPU-hours."]}}